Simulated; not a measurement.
{"material": "amorphous Zr₆₃Hf₃₇ oxide", "family": "amorphous high-κ oxides", "design": {"base": "Hf", "second": "Zr", "second_percent": 63, "third": null, "third_percent": 0, "fourth": null, "fourth_percent": 0, "nitrogen": 0}, "nominal_atomic_percent": {"Hf": 12.33, "O": 66.67, "Zr": 21.0}, "method": "One cell of this glass, which learned potentials quenched from the melt and DFT then relaxed. One cell's values scatter about the glass's. Springs kept the hot anions from pairing. So fast a quench leaves more disorder than a real glass has, and the composition may really crystallise or unmix. VASP then calculated the cells in r²SCAN+rVV10 at one k-point, without spin. A cell counts as relaxed if no force is over 0.15 eV/Å. A learned potential proposes how the ions follow a strain or a field, and directions in which it slides are pinned. That can leave one cell's modulus a fifth too high. The moduli are Voigt's averages, an upper bound. Neighbours are counted within 1.32 times the cation's usual distance to its three nearest anions, and their means are over the cations. The mean bond length averages each kind of bond's median. The formation energy is from the elements' crystals and molecules, whose runs had their own cutoff and k-meshes, with no correction. The electrons' responses are plain r²SCAN's. The spectrum is of independent electrons on a finer mesh, with the empty bands raised by HSE06's shift. Tauc's line is fitted where α is 30,000 to 200,000 per cm, and no gap is given where it ends well below the cells' lowest transitions. The index is at 633 nm, from ε∞ in a finite field, with that spectrum's dispersion.", "check_against_measurements": {"summary": "Against measurements on dense films and bulk glasses of oxides and oxynitrides, this method's mean error, and its root-mean-square error in a change, were: density 1% low and 5% (45 cases); Young's modulus 18% low and 21% (29 cases); index 1% high and 3% (34 cases); dielectric constant κ 3% low and 37% (76 cases); Tauc gap 13% low and 23% (31 cases, and 1 with no value). Over amorphous materials of all sorts, they were 1% high and 2% for 50 bond lengths, and 1% high and 13% for 53 coordination numbers. No formation energy or thermal conductivity was compared.", "properties": {"density": {"bar": "met", "least_change_taken_as_resolved": "12%"}, "Young's modulus": {"bar": "missed, with an error in a change of 21% (23% among films), against a bar of 11% and 64% for predicting no change", "least_change_taken_as_resolved": "26%"}, "refractive index": {"bar": "missed, with an error in a change of 4.1% among films, against a bar of 3.5% and 19% for predicting no change", "least_change_taken_as_resolved": "7%"}, "dielectric constant κ": {"bar": "missed, with an error in a change of 37% (45% among films), against a bar of 15% and 90% for predicting no change", "least_change_taken_as_resolved": "57%"}, "Tauc gap": {"bar": "missed, with an error in a change of 23%, against a bar of 9% and 39% for predicting no change", "least_change_taken_as_resolved": "26%"}, "mean bond length": {"bar": "missed, with an error in a change of 2.7% among films, against a bar of 2% and 22% for predicting no change", "least_change_taken_as_resolved": "4%"}, "mean coordination number": {"bar": "missed, with an error in a change of 13% (15% among films), against a bar of 10% and 69% for predicting no change", "least_change_taken_as_resolved": "17%"}}}, "known_limit": "In the comparison with measurements, five of nine films with much La or Zr had a calculated κ of 1.6 to 1.8 times the measured one, though two of LaLuO₃ had a third too little. So a rise in κ that comes from adding either may not be real.", "atoms_in_the_cell": {"Hf": 13, "O": 68, "Zr": 21}, "density_g_per_cm3": 6.942, "youngs_modulus_gpa": 141.415, "mean_coordination": 6.5, "mean_bond_length_angstrom": 2.127, "formation_energy_ev_per_atom": -3.687, "bulk_modulus_gpa": 128.189, "shear_modulus_gpa": 53.724, "failures": [], "structure_from_the_learned_potential": {"cubic_cell_side_angstrom": 10.853, "positions_angstrom": {"Hf": [[9.253, 5.089, 10.4], [4.241, 10.027, 6.85], [3.791, 4.672, 2.369], [10.346, 1.365, 3.759], [0.517, 4.242, 2.55], [2.595, 1.666, 4.27], [4.414, 8.011, 0.689], [9.647, 6.134, 6.822], [4.939, 6.551, 5.766], [6.896, 6.882, 2.636], [5.128, 3.394, 5.153], [7.331, 10.386, 2.56], [7.77, 0.906, 5.666]], "O": [[3.979, 4.504, 0.174], [10.761, 0.866, 1.603], [5.678, 0.135, 8.124], [7.968, 1.333, 1.59], [4.695, 5.128, 4.161], [10.188, 5.861, 8.746], [2.038, 6.346, 8.024], [3.21, 1.722, 10.3], [5.641, 1.118, 10.586], [5.078, 6.289, 1.781], [8.826, 0.571, 9.62], [0.013, 8.034, 7.541], [9.224, 3.251, 9.366], [2.059, 10.231, 10.847], [0.548, 5.844, 5.926], [6.164, 4.87, 6.155], [3.873, 0.3, 5.15], [2.09, 5.478, 2.72], [7.778, 9.806, 0.716], [3.057, 3.817, 8.527], [0.972, 2.885, 4.024], [0.57, 1.821, 9.75], [7.835, 7.116, 7.238], [0.592, 3.228, 7.25], [1.594, 5.28, 10.228], [5.857, 3.535, 9.379], [6.495, 10.147, 4.735], [8.37, 10.099, 6.781], [9.556, 3.048, 2.91], [7.471, 5.439, 9.256], [4.853, 6.328, 7.82], [5.663, 3.341, 1.614], [7.87, 1.968, 7.403], [5.463, 2.599, 6.984], [3.091, 0.525, 2.518], [6.812, 2.348, 4.471], [5.535, 0.442, 2.467], [8.874, 4.343, 6.805], [3.028, 6.092, 5.756], [8.025, 3.815, 0.658], [1.096, 8.322, 4.574], [0.113, 0.188, 7.864], [3.913, 8.54, 5.264], [10.718, 3.749, 0.619], [8.062, 8.721, 9.334], [6.382, 7.333, 4.548], [5.511, 8.981, 10.111], [1.11, 0.223, 3.94], [9.229, 7.566, 5.245], [5.774, 8.765, 2.298], [10.369, 6.629, 0.273], [2.842, 7.48, 10.387], [8.739, 0.124, 3.9], [5.313, 6.511, 10.235], [3.201, 0.819, 7.805], [10.246, 5.77, 3.029], [3.133, 3.127, 5.699], [2.605, 9.184, 7.616], [9.676, 1.609, 5.683], [3.163, 8.852, 2.156], [8.423, 8.31, 2.743], [5.792, 8.549, 7.051], [10.789, 8.791, 1.924], [7.372, 5.062, 3.117], [4.09, 2.736, 3.373], [2.373, 3.106, 1.578], [10.624, 8.95, 10.027], [7.805, 6.615, 0.704]], "Zr": [[9.958, 2.122, 7.818], [7.558, 3.178, 2.666], [3.55, 5.727, 9.352], [6.159, 4.743, 0.104], [7.122, 3.89, 7.683], [9.459, 1.925, 0.279], [7.493, 8.53, 5.74], [1.858, 7.696, 6.261], [1.837, 3.347, 10.477], [1.985, 4.477, 6.759], [9.712, 9.524, 8.273], [4.362, 9.786, 3.533], [6.869, 10.573, 9.823], [1.388, 10.218, 1.843], [0.819, 7.13, 9.569], [9.157, 8.292, 0.603], [10.404, 7.601, 3.609], [1.789, 0.264, 9.114], [6.456, 7.421, 8.763], [4.679, 1.922, 8.758], [4.366, 1.715, 1.332]]}}, "structure_relaxed_by_dft": {"cubic_cell_side_angstrom": 10.839, "positions_angstrom": {"Hf": [[9.245, 5.08, 10.368], [4.234, 10.015, 6.853], [3.781, 4.669, 2.375], [10.329, 1.372, 3.772], [0.518, 4.229, 2.541], [2.59, 1.665, 4.277], [4.402, 8.007, 0.691], [9.639, 6.121, 6.797], [4.94, 6.528, 5.76], [6.884, 6.882, 2.627], [5.125, 3.387, 5.145], [7.332, 10.373, 2.551], [7.742, 0.906, 5.664]], "O": [[3.957, 4.5, 0.194], [10.759, 0.874, 1.619], [5.679, 0.14, 8.092], [7.974, 1.323, 1.593], [4.699, 5.124, 4.159], [10.193, 5.832, 8.715], [2.048, 6.324, 8.004], [3.204, 1.712, 10.301], [5.645, 1.127, 10.559], [5.064, 6.285, 1.787], [8.834, 0.558, 9.601], [0.02, 8.013, 7.509], [9.184, 3.247, 9.338], [2.062, 10.214, 0.02], [0.559, 5.836, 5.904], [6.157, 4.863, 6.156], [3.876, 0.31, 5.158], [2.082, 5.481, 2.736], [7.768, 9.799, 0.704], [3.062, 3.792, 8.524], [0.969, 2.887, 4.031], [0.559, 1.807, 9.739], [7.849, 7.117, 7.239], [0.589, 3.23, 7.255], [1.594, 5.274, 10.21], [5.824, 3.56, 9.369], [6.473, 10.138, 4.722], [8.365, 10.089, 6.758], [9.549, 3.048, 2.9], [7.464, 5.445, 9.245], [4.856, 6.312, 7.816], [5.656, 3.336, 1.609], [7.848, 1.95, 7.41], [5.463, 2.598, 6.973], [3.087, 0.527, 2.536], [6.802, 2.343, 4.461], [5.529, 0.439, 2.454], [8.855, 4.331, 6.771], [3.031, 6.085, 5.747], [8.021, 3.814, 0.66], [1.087, 8.327, 4.561], [0.127, 0.173, 7.835], [3.892, 8.537, 5.285], [10.705, 3.75, 0.601], [8.05, 8.712, 9.319], [6.36, 7.335, 4.534], [5.497, 8.978, 10.098], [1.104, 0.228, 3.966], [9.204, 7.54, 5.22], [5.775, 8.757, 2.28], [10.348, 6.626, 0.25], [2.836, 7.467, 10.372], [8.726, 0.122, 3.909], [5.295, 6.509, 10.235], [3.197, 0.815, 7.802], [10.218, 5.76, 2.99], [3.135, 3.119, 5.694], [2.598, 9.17, 7.638], [9.651, 1.62, 5.687], [3.168, 8.838, 2.172], [8.412, 8.314, 2.728], [5.786, 8.531, 7.044], [10.769, 8.783, 1.91], [7.344, 5.053, 3.114], [4.086, 2.732, 3.366], [2.349, 3.112, 1.59], [10.621, 8.949, 9.998], [7.769, 6.61, 0.701]], "Zr": [[9.949, 2.104, 7.802], [7.551, 3.174, 2.659], [3.553, 5.705, 9.345], [6.16, 4.749, 0.113], [7.126, 3.876, 7.682], [9.459, 1.917, 0.268], [7.481, 8.515, 5.74], [1.864, 7.694, 6.245], [1.834, 3.339, 10.46], [1.981, 4.473, 6.746], [9.705, 9.502, 8.244], [4.367, 9.778, 3.544], [6.863, 10.565, 9.794], [1.383, 10.203, 1.87], [0.832, 7.116, 9.55], [9.14, 8.285, 0.584], [10.39, 7.586, 3.59], [1.788, 0.235, 9.108], [6.447, 7.404, 8.76], [4.664, 1.934, 8.744], [4.36, 1.71, 1.335]]}}, "run_times": ["melt and quench on the learned potential PET-MAD-S 1.6 (with VASP's single points, to correct its pressure), 6 runs (99 to 102 atoms): 5,651 to 7,674 s each on 4 vCPUs (AMD EPYC, Intel Xeon).", "r²SCAN+rVV10 relaxation in VASP, 6 runs (99 to 102 atoms): 286 to 479 s each on 16 vCPUs (AMD EPYC).", "r²SCAN response to a field in VASP, 4 runs (99 to 102 atoms): 1,575 to 2,517 s each on 16 vCPUs (AMD EPYC).", "r²SCAN+rVV10 force constants in VASP, 4 runs (99 to 102 atoms): 413 to 582 s each on 16 vCPUs (AMD EPYC, Intel Xeon).", "r²SCAN+rVV10 elastic constants in VASP, 6 runs (99 to 102 atoms): 880 to 1,472 s each on 16 vCPUs (AMD EPYC, Intel Xeon).", "HSE06 levels in VASP, 4 runs (99 to 102 atoms): 322 to 346 s each on 16 vCPUs (AMD EPYC).", "r²SCAN optical spectrum in VASP, 4 runs (99 to 102 atoms): 559 to 1,189 s each on 16 vCPUs (AMD EPYC, Intel Xeon)."]}